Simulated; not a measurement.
{"formula": "PrLuSe3", "space_group": "Cmcm", "property": "relaxed structure and ground state", "method": {"name": "SCAN", "program": "VASP 6.6.1", "in_general": "The crystal is relaxed with density functional theory in VASP, a plane-wave PAW code, using SCAN, a meta-GGA functional, with spin. DFT starts from a learned potential's guess (PET-MAD or PET-OMat) where that lies near the starting structure, and from the starting structure too where the guess goes far. A few collinear magnetic orders are tried wherever a moment survives, and the relaxation keeps the starting symmetry unless such an order lowers it. All this is at 0 K, for perfectly ordered crystals, without zero-point energy, spin–orbit coupling, a Hubbard U or long-range dispersion forces. VASP gives the energies, forces and stresses, and our own optimiser moves the atoms and the cell, with the stress corrected for the finite cutoff.", "caveats": ["Holding 4f in the core can leave false steps in formation energy against La and Lu, which keep it in the valence. We haven't measured them in SCAN. A frozen 4f shell overstates the lanthanides' contraction. In our r²SCAN tests against measured cells, insulators' volumes were typically 2% too large with Pr or Nd and 1 to 2% too small with Dy to Tm, against 0.5% too large with Y, La or Lu.", "Our PAW files hold the 4f electrons of Pr in the core, as those of a trivalent ion, so its 4f moments and levels are left out unless a method treats that shell by name."]}, "notes": ["Pr is calculated as trivalent, with its 4f electrons held in the core, so their moment and levels are left out.", "Holding 4f in the core can leave false steps in formation energy against La and Lu, which keep it in the valence. We haven't measured them in SCAN. A frozen 4f shell overstates the lanthanides' contraction. In our r²SCAN tests against measured cells, insulators' volumes were typically 2% too large with Pr or Nd and 1 to 2% too small with Dy to Tm, against 0.5% too large with Y, La or Lu."], "structure": {"cell": {"a": 4.028, "b": 13.067, "c": 9.938}, "sites": [["Pr", "4c", 0, 0.2524, 0.25], ["Lu", "4a", 0, 0, 0], ["Se", "4c", 0, 0.9158, 0.25], ["Se", "8f", 0, 0.358, 0.5613]], "relaxed_in": "SCAN", "starting_structure": "a measured one from the Crystallography Open Database", "before_relaxation": {"space_group": "Cmcm", "cell": {"a": 4.005, "b": 12.996, "c": 9.865}, "sites": [["Pr", "4c", 0, 0.2518, 0.25], ["Lu", "4a", 0, 0, 0], ["Se", "4c", 0, 0.9135, 0.25], ["Se", "8f", 0, 0.3562, 0.5623]]}}, "values": {"volume_Å3_per_atom": 26.16, "density_g_per_cm3": 7.02, "formation_energy_eV_per_atom": -2.103, "band_gap_eV": 0.72, "least_direct_gap_eV": 1.18, "magnetic_order_without_4f_moments": "none"}, "measured": ["Measured at 193 K: a = 4.005 Å, b = 12.996 Å and c = 9.865 Å (Jin et al., Inorganic Chemistry, 2007; COD 4338939). The relaxed volume is 1.9% larger. In the measured cell, the relaxed fractional coordinates put every atom within 0.03 Å of its measured place."], "notes_on_the_results": {"notes": ["Relaxed PrLuSe₃: space group Cmcm, 10 atoms in the primitive cell, 26.16 Å³ per atom, 7.02 g/cm³", "Neighbours: Pr has 8 Se (2 at 2.94, 4 at 3.11 and 2 at 3.39 Å). Lu has 6 Se (2 at 2.72 and 4 at 2.81 Å) [LuSe₆ octahedron, angles 86 to 94°]. Se1 has 2 Lu at 2.72 Å and 2 Pr at 2.94 Å. Se2 has 2 Lu at 2.81 Å (92° apart) and 3 Pr (2 at 3.11 and 1 at 3.39 Å).", "Formation energy: −2.103 eV per atom, from double hcp Pr (space group P6_3/mmc), hcp Lu (space group P6_3/mmc, ferromagnetic in SCAN, unlike the real metal) and trigonal Se (space group P3_121).", "Magnetism: no moments survive from a start with parallel spins. Pr's 4f moment is left out, since its 4f electrons are held in the core.", "Band gap (SCAN): 0.72 eV, indirect, from Γ to the zone-boundary point k = (0, 1, 0). The least direct gap is 1.18 eV, at a point near k = (0, 0.67, 0). Here k is in the reciprocal axes of the conventional cell."]}, "run_times": {"this_calculation": ["VASP, SCAN single point (10 atoms, 24 k-points, spin-polarised, light settings): 4.1 min on 4 vCPUs (AMD EPYC).", "VASP, SCAN single point (10 atoms, 96 k-points): 4.6 min on 16 vCPUs (AMD EPYC).", "The learned potential PET-OMat, finite-difference Hessian to precondition DFT's relaxation (10 atoms): 7 s on 4 vCPUs (AMD EPYC).", "VASP, SCAN relaxation (10 atoms, 48 k-points, 3 steps): 5.7 min on 16 vCPUs (AMD EPYC).", "VASP, SCAN single point with band energies (10 atoms, 96 k-points, bands at 114 k-points): 7.1 min on 16 vCPUs (AMD EPYC).", "Together these used 4.9 vCPU-hours."]}}